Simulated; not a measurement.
{"fragment": "Si", "formula": "Si", "covered_by": "Si*, 20 in the cell, or 11.4 a nm²", "face": "Mo(110)", "about": "Part of a network of reactions for the thermal atomic layer deposition of Mo on itself. The slab was cut from the crystal at rev-vdW-DF2's lattice (a = 3.149 Å), and is 6.7 Å thick, with its lowest 50% of atoms held. In rev-vdW-DF2's tests of this slab with Cl, CO and an adatom, a finer k-mesh than the energies' moved an energy of adsorption by up to 0.03 eV (1.5%), a wider cell (where the site was the same) by 0.02 eV (0.8%), and more held layers by 0.02 eV (0.9%), where the percentages are of those energies' mean size. ", "method": "Plane-wave PAW DFT in our DFT code. rev-vdW-DF2 made the structures and vibrations, from starts that learned potentials proposed, and r²SCAN+rVV10, optB88-vdW and RPBE are single points on those structures. optB88-vdW is close kin to rev-vdW-DF2, so their agreement shows little. RPBE has no dispersion, so it binds large fragments too weakly, to the slab and to each other. A star marks what is adsorbed. Energies are electronic, with no zero-point energy unless they say so. PET-MAD ran with D3 dispersion. The slab is Mo100, with its lowest 50 atoms held, in a cell of 1.75 nm² by 22.5 Å, with a dipole correction. Its k-mesh is 2×2 shifted for structures and 3×3 for energies, which are extrapolated from a Gaussian smearing of 0.2 eV. Each energy had a search for lower electronic states. rev-vdW-DF2's also tested for a magnet, and the other methods have spin only where it found one. In a bond or a structure the slab's atoms are marked (s) and the layer's (l), and z is from the slab's highest atom under the layer alone. Atoms count as bonded within 1.22 times the sum of their covalent radii plus 0.1 Å, and hollows of different stacking aren't told apart. Wavenumbers are with the slab held still, so by the reduced mass the stretch of a bond to one of its atoms is too low, by up to about half where that atom is much the lighter. The layer is held still too, so the stretch of a heavy atom's bond to one of its light atoms can be several times too low. The layer serves as the surface. Its atoms stay near their places in the lowest arrangement found in which all touch the slab, and none of the slab's moves by over about 1.8 Å. Each energy is taken against that layer alone. Whatever the equation names is added to the whole layer. Whether such a layer would form, or last at a process's temperature, isn't tested here.", "the_layer_alone_in_rev-vdW-DF2": {"copies_by_their_bonds": {"Si to 3 Mo": 12, "Si to 4 Mo": 8}, "contacts_of_bonding_length_between_copies": {"Si–Si": 28}}, "known_errors": ["Against 9 binding energies of H, O and small molecules on Ru, Rh and Ir, derived from measurements, the mean absolute error was 0.33 eV (29% of the mean size) in rev-vdW-DF2, 0.49 (43%) in r²SCAN+rVV10, 0.33 (29%) in optB88-vdW and 0.29 (25%) in RPBE. In rev-vdW-DF2, all of them were too strong. RPBE's error is mostly that of NH₃ and two alkanes, which it binds too weakly or not at all. In rev-vdW-DF2, 7 differences between them of over 0.2 eV (0.61 on average) were 25% off, and 100% had the right sign. So rev-vdW-DF2 missed our pass mark (0.2 eV and 25%, with differences under 50% off and 85% right in sign). Trends between faces are barely tested. No measured case had a halogen, a precursor or a large ligand, or was on Mo or a compound.", "No measured case had B, Si, P, a bare cluster or a C–C scission, and the error in an energy of formation grows with each atom.", "That check is of clean faces. Among spectators only two values were checked, water's binding among O on Ru and CO's barrier to burning among O on Rh (with 0.44 of a layer, against the measured 0.5), and the mean absolute error was 0.18 eV (20% of the mean size) in rev-vdW-DF2, 0.33 (37%) in r²SCAN+rVV10, 0.18 (21%) in optB88-vdW and 0.27 (30%) in RPBE. These are too few for a pass.", "A lower arrangement may exist. A fragment that is no step's reactant has seldom had such a start.", "Of 161 random states and tops on covered faces, a search twice as long from another seed found one lower by over 0.1 eV for 29 (18%), by 1.12 eV at most, and only a higher one for 25. It found one for 1 of the 2 that had none.", "In 14 random cases with no spin in the narrower cells, VASP's r²SCAN+rVV10 gave the saddles' heights over their two ends within 0.008 eV of this program's on average (1.0% of their mean size), and 0.04 eV at worst."], "search": "The learned potential PET-MAD relaxed 32 starts. Another learned potential relaxed the lowest again, with more starts. DFT relaxed 4 of the proposed structures.", "reaction": "SiH4(g) → Si* + 2 H2(g)", "its_energy_eV": {"covered": {"rev-vdW-DF2": -0.82, "r²SCAN+rVV10": -0.94, "optB88-vdW": -0.64, "RPBE": -0.63, "range": "0.31 eV, 41% of their mean size (0.30 eV without RPBE)", "signs": "agree"}, "clean": {"rev-vdW-DF2": -1.16, "r²SCAN+rVV10": -1.19, "optB88-vdW": -1.05, "RPBE": -0.89}}, "rise_from_the_clean_face_eV": {"rev-vdW-DF2": 0.34, "r²SCAN+rVV10": 0.25, "optB88-vdW": 0.41, "RPBE": 0.26, "range": "0.16 eV, 51% of their mean size (0.16 eV without RPBE)", "signs": "agree"}, "in_rev-vdW-DF2": {"bonded": "Si to 2 Mo and 4 Si", "bonded_on_the_clean_face": "Si to 4 Mo", "bonds_to_the_slab_Å": {"Si1–Si(l)": [2.43, 2.43, 2.49, 2.49], "Si1–Mo(s)": [2.67, 2.67]}, "bader_charge_e": 0.02, "work_function_eV": {"the_layer_alone": 5.12, "with_it": 5.01}, "wavenumbers_cm-1": "213 217 300", "structure_Å": "Si1 0.00 0.00 2.33; Mo(s) -1.34 0.01 0.02; Mo(s) 1.34 -0.01 0.02; Si(l) 1.79 1.71 2.07; Si(l) -1.72 1.71 2.27; Si(l) 1.72 -1.71 2.27; Si(l) -1.79 -1.71 2.07"}, "notes": ["Some of the clean face's values are from a cell of another width."], "run_times": ["a search for a fragment's layers with the learned potential PET-MAD (137 atoms): 3,176 s on 16 vCPUs (AMD EPYC).", "anneals by molecular dynamics, and relaxations with a learned potential, and not DFT (120 atoms): 84 s on one shared H100.", "relaxations with a learned potential, and not DFT, 2 runs (120 to 121 atoms): 1 to 9 s each on one shared H100.", "rev-vdW-DF2 relaxation of a slab in our DFT code, 9 runs (120 to 121 atoms): 133 to 242 s each on 16 vCPUs (AMD EPYC, Intel Xeon).", "rev-vdW-DF2 single point on a slab in our DFT code, with a search for lower electronic states, 3 runs (120 to 121 atoms): 59 to 547 s each on 16 vCPUs (AMD EPYC).", "a search for a fragment's poses with the learned potential PET-MAD (121 atoms): 130 s on 16 vCPUs (AMD EPYC).", "r²SCAN+rVV10 single point on a slab in our DFT code, with a search for lower electronic states, 2 runs (120 to 121 atoms): 305 to 327 s each on 16 vCPUs (AMD EPYC).", "optB88-vdW single point on a slab in our DFT code, with a search for lower electronic states, 2 runs (120 to 121 atoms): 274 to 333 s each on 16 vCPUs (Intel Xeon).", "RPBE single point on a slab in our DFT code, with a search for lower electronic states, 2 runs (120 to 121 atoms): 85 to 157 s each on 16 vCPUs (AMD EPYC, Intel Xeon).", "rev-vdW-DF2 force constants of an adsorbate by finite differences in our DFT code (121 atoms): 205 s on 16 vCPUs (AMD EPYC)."]}